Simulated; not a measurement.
{"material": "Ir(001) on BN(0001) (layered boron nitride structure)", "family": "metal films on covalent crystals", "design": {"metal": "Ir(001)", "substrate": "hBN(0001)"}, "interface": "Ir(001) on BN(0001) (layered boron nitride structure)", "metal_structure": "fcc", "model": "A clean film on a clean face, at 0 K. It is strained to a common cell with at least six of its atoms to a layer, and never to a smaller one or a multiple of that, even where the two lattices match, so it usually meets the face at many different sites. The work of adhesion is the work to part them, or twice the metal's surface energy if that is less. The contact angle follows from it by the Young–Dupré equation.", "method": "r²SCAN+rVV10 with PAW at 450 eV, in the DFT code. The learned potential PET-MAD searched for the face's reconstruction and the film's placing, and DFT relaxed the lowest that it found, with the ceramic's lower half held and the film's outer layers rigid. There is no dipole correction. Each material's crystal and surface energy, and an insulator's band edges, were calculated once beforehand, and aren't among this design's timed runs.", "check_against_measurements": {"summary": "This method failed its check. The work of adhesion was compared with published wetting, mostly read at second hand. Nearly all is of liquid drops, whose works were divided by 0.78, the median ratio of the liquids' measured tensions to the calculated surface energies. On 27 pairs, changes were 0.65 J/m² off, where 0.45 was allowed and predicting none gives 0.61, and the values were 0.7 J/m² too high on average, perhaps because the measured faces were oxidised. Changes of metal on one crystal were 0.44 off, against 0.70, and changes of crystal 0.92, against 0.36. The angle was not scored, and the height and the barrier are unchecked. Only six of the listed crystals were compared, and no film of Sb, Bi or a compound.", "properties": {}}, "caution": "Some of these results are doubtful; see the notes after them.", "work_of_adhesion_J_per_m2": 0.55, "work_to_part_J_per_m2": 0.55, "work_to_part_before_sides_relax_J_per_m2": 0.56, "work_to_part_by_PET_MAD_J_per_m2": 0.04, "given_back_as_sides_relax_J_per_m2": {"film": 0.0, "ceramic": 0.01}, "contact_angle_degrees": 148, "metal_surface_energy_J_per_m2": 3.55, "ceramic_surface_energy_mean_of_both_faces_J_per_m2": 0.2, "first_layer_above_highest_ceramic_atom_angstrom": 3.37, "first_layer_to_nearest_ceramic_atom": {"Ir–B": {"least_angstrom": 3.43, "mean_angstrom": 3.53, "film_atoms": 12, "film_atoms_near_the_least": 12, "near_means_within_angstrom": 0.35}, "Ir–N": {"least_angstrom": 3.38, "mean_angstrom": 3.53, "film_atoms": 12, "film_atoms_near_the_least": 12, "near_means_within_angstrom": 0.35}}, "in_the_top_angstrom_of_a_cell_of_the_bare_face": "1 N and 1 B", "area_angstrom2": 81.2, "film_principal_strains": [-0.0218, -0.0587], "angle_as_laid_between_film_shortest_in_plane_bond_and_face_shortest_repeat_degrees": 16.1, "k_mesh": [4, 3, 1], "electron_barrier_with_HSE06_edges_eV": 4.12, "ceramic_HSE06_gap_on_its_mesh_eV": 5.73, "barrier_range_over_the_middle_atoms_eV": 0.1, "barrier_definition": "The bulk's HSE06 conduction edge, lined up on the electrostatic potential at the slab's middle atoms, less the slab's r²SCAN+rVV10 Fermi level. The range is the span of those atoms' line-ups. That span is between single sites of a thin, relaxed slab, and isn't the mean's error. In 173 test designs the innermost atoms alone moved the mean by at most about 0.25 eV.", "bulk_HSE06_and_r2SCAN_edges_seconds_on_16_CPUs": 17, "structure_relaxed_by_PET_MAD": {"cell_angstrom": [[-7.502, 0.0, 0.0], [3.751, -10.828, 0.0], [0.0, 0.0, 31.47]], "elements": ["B", "B", "B", "B", "B", "B", "B", "B", "B", "B", "B", "B", "B", "B", "B", "N", "N", "N", "N", "N", "N", "N", "N", "N", "N", "N", "N", "N", "N", "N", "B", "B", "B", "B", "B", "B", "B", "B", "B", "B", "B", "B", "B", "B", "B", "N", "N", "N", "N", "N", "N", "N", "N", "N", "N", "N", "N", "N", "N", "N", "B", "B", "B", "B", "B", "B", "B", "B", "B", "B", "B", "B", "B", "B", "B", "N", "N", "N", "N", "N", "N", "N", "N", "N", "N", "N", "N", "N", "N", "N", "B", "B", "B", "B", "B", "B", "B", "B", "B", "B", "B", "B", "B", "B", "B", "N", "N", "N", "N", "N", "N", "N", "N", "N", "N", "N", "N", "N", "N", "N", "Ir", "Ir", "Ir", "Ir", "Ir", "Ir", "Ir", "Ir", "Ir", "Ir", "Ir", "Ir", "Ir", "Ir", "Ir", "Ir", "Ir", "Ir", "Ir", "Ir", "Ir", "Ir", "Ir", "Ir", "Ir", "Ir", "Ir", "Ir", "Ir", "Ir", "Ir", "Ir", "Ir", "Ir", "Ir", "Ir", "Ir", "Ir", "Ir", "Ir", "Ir", "Ir", "Ir", "Ir", "Ir", "Ir", "Ir", "Ir"], "positions_angstrom": [[-1.24, -7.936, 5.502], [-2.49, -5.77, 5.502], [-3.741, -3.605, 5.502], [-4.991, -1.439, 5.502], [1.26, -7.936, 5.502], [0.01, -5.77, 5.502], [-1.24, -3.605, 5.502], [-2.49, -1.439, 5.502], [0.01, -10.101, 5.502], [-3.741, -7.936, 5.502], [-4.991, -5.77, 5.502], [-6.241, -3.605, 5.502], [0.01, -1.439, 5.502], [2.511, -10.101, 5.502], [-2.49, -10.101, 5.502], [-2.49, -7.214, 5.5], [-3.74, -5.048, 5.5], [-4.991, -2.883, 5.5], [-6.241, -0.718, 5.5], [0.01, -7.214, 5.5], [-1.24, -5.048, 5.5], [-2.49, -2.883, 5.5], [-3.741, -0.718, 5.5], [-1.24, -9.38, 5.5], [-4.991, -7.214, 5.5], [1.26, -5.048, 5.5], [0.01, -2.883, 5.5], [-1.24, -0.718, 5.5], [1.26, -9.38, 5.5], [-3.74, -9.38, 5.5], [-2.5, -7.218, 8.813], [-3.751, -5.053, 8.813], [-5.001, -2.887, 8.813], [-6.251, -0.722, 8.813], [0.0, -7.218, 8.813], [-1.25, -5.053, 8.813], [-2.5, -2.887, 8.813], [-3.751, -0.722, 8.813], [-1.25, -9.384, 8.813], [2.5, -7.218, 8.813], [1.25, -5.053, 8.813], [0.0, -2.887, 8.813], [-1.25, -0.722, 8.813], [1.25, -9.384, 8.813], [-3.751, -9.384, 8.813], [-1.25, -7.94, 8.813], [-2.5, -5.775, 8.813], [-3.751, -3.609, 8.813], [-5.001, -1.444, 8.813], [1.25, -7.94, 8.813], [0.0, -5.775, 8.813], [-1.25, -3.609, 8.813], [-2.5, -1.444, 8.813], [0.0, -10.106, 8.813], [-3.751, -7.94, 8.813], [-5.001, -5.775, 8.813], [1.25, -3.609, 8.813], [0.0, -1.444, 8.813], [2.501, -10.106, 8.813], [-2.5, -10.106, 8.813], [-1.254, -7.926, 12.544], [-2.504, -5.76, 12.556], [-3.754, -3.595, 12.566], [-5.004, -1.429, 12.563], [1.247, -7.926, 12.541], [-0.003, -5.76, 12.552], [-1.254, -3.595, 12.567], [-2.504, -1.429, 12.567], [-0.003, -10.091, 12.549], [-3.754, -7.926, 12.544], [-5.004, -5.76, 12.553], [1.247, -3.595, 12.56], [-0.003, -1.429, 12.563], [2.497, -10.091, 12.547], [-2.504, -10.091, 12.551], [-2.504, -7.204, 12.544], [-3.754, -5.038, 12.559], [-5.004, -2.873, 12.561], [-6.255, -0.707, 12.558], [-0.004, -7.204, 12.541], [-1.254, -5.038, 12.558], [-2.504, -2.873, 12.571], [-3.754, -0.707, 12.561], [-1.254, -9.369, 12.544], [2.497, -7.204, 12.542], [1.247, -5.038, 12.552], [-0.004, -2.873, 12.562], [-1.254, -0.707, 12.559], [1.247, -9.37, 12.537], [-3.754, -9.369, 12.542], [-2.49, -7.189, 16.045], [-3.74, -5.023, 16.032], [-4.991, -2.857, 16.032], [-6.24, -0.692, 16.033], [0.011, -7.188, 16.042], [-1.24, -5.023, 16.031], [-2.49, -2.858, 16.018], [-3.74, -0.692, 16.028], [-1.239, -9.354, 16.041], [2.511, -7.188, 16.041], [1.261, -5.022, 16.041], [0.011, -2.857, 16.03], [-1.24, -0.692, 16.03], [1.261, -9.354, 16.042], [-3.739, -9.354, 16.045], [-1.24, -7.91, 16.039], [-2.49, -5.745, 16.028], [-3.74, -3.579, 16.02], [-4.99, -1.414, 16.024], [1.261, -7.91, 16.035], [0.01, -5.744, 16.034], [-1.24, -3.58, 16.014], [-2.49, -1.414, 16.013], [0.011, -10.076, 16.031], [-3.739, -7.91, 16.039], [-4.99, -5.744, 16.032], [1.261, -3.578, 16.036], [0.011, -1.414, 16.023], [2.512, -10.076, 16.038], [-2.489, -10.076, 16.033], [-6.374, -8.954, 20.145], [-4.498, -7.149, 20.145], [-4.5, -10.758, 20.146], [-2.624, -8.953, 20.144], [-8.25, -7.149, 20.144], [-4.499, -14.368, 20.144], [-2.624, -12.563, 20.142], [-8.25, -10.758, 20.141], [-2.624, -16.173, 20.14], [-0.748, -14.368, 20.142], [-6.374, -12.564, 20.145], [-6.374, -16.172, 20.145], [-8.251, -8.953, 22.067], [-6.376, -7.149, 22.066], [-6.376, -10.758, 22.067], [-4.5, -8.953, 22.069], [-2.625, -7.148, 22.068], [-6.376, -14.367, 22.068], [-4.5, -12.562, 22.068], [-2.625, -10.758, 22.067], [-4.5, -16.172, 22.067], [-2.625, -14.367, 22.066], [-0.75, -12.562, 22.066], [-0.75, -16.172, 22.067], [-6.376, -8.953, 24.053], [-4.501, -7.149, 24.053], [-4.501, -10.758, 24.053], [-2.625, -8.953, 24.053], [-8.251, -7.149, 24.053], [-4.501, -14.367, 24.053], [-2.625, -12.562, 24.053], [-8.251, -10.758, 24.053], [-2.625, -16.172, 24.053], [-0.75, -14.367, 24.053], [-6.376, -12.562, 24.053], [-6.376, -16.172, 24.053], [-8.251, -8.953, 25.97], [-6.376, -7.149, 25.97], [-6.376, -10.758, 25.97], [-4.5, -8.953, 25.97], [-2.625, -7.149, 25.97], [-6.376, -14.367, 25.97], [-4.5, -12.562, 25.97], [-2.625, -10.758, 25.97], [-4.5, -16.172, 25.97], [-2.625, -14.367, 25.97], [-0.75, -12.562, 25.97], [-0.75, -16.172, 25.97]]}, "structure_relaxed_by_DFT": {"cell_angstrom": [[-7.502, 0.0, 0.0], [3.751, -10.828, 0.0], [0.0, 0.0, 31.47]], "elements": ["B", "B", "B", "B", "B", "B", "B", "B", "B", "B", "B", "B", "B", "B", "B", "N", "N", "N", "N", "N", "N", "N", "N", "N", "N", "N", "N", "N", "N", "N", "B", "B", "B", "B", "B", "B", "B", "B", "B", "B", "B", "B", "B", "B", "B", "N", "N", "N", "N", "N", "N", "N", "N", "N", "N", "N", "N", "N", "N", "N", "B", "B", "B", "B", "B", "B", "B", "B", "B", "B", "B", "B", "B", "B", "B", "N", "N", "N", "N", "N", "N", "N", "N", "N", "N", "N", "N", "N", "N", "N", "B", "B", "B", "B", "B", "B", "B", "B", "B", "B", "B", "B", "B", "B", "B", "N", "N", "N", "N", "N", "N", "N", "N", "N", "N", "N", "N", "N", "N", "N", "Ir", "Ir", "Ir", "Ir", "Ir", "Ir", "Ir", "Ir", "Ir", "Ir", "Ir", "Ir", "Ir", "Ir", "Ir", "Ir", "Ir", "Ir", "Ir", "Ir", "Ir", "Ir", "Ir", "Ir", "Ir", "Ir", "Ir", "Ir", "Ir", "Ir", "Ir", "Ir", "Ir", "Ir", "Ir", "Ir", "Ir", "Ir", "Ir", "Ir", "Ir", "Ir", "Ir", "Ir", "Ir", "Ir", "Ir", "Ir"], "positions_angstrom": [[-1.24, -7.936, 5.502], [-2.49, -5.77, 5.502], [-3.741, -3.605, 5.502], [-4.991, -1.439, 5.502], [1.26, -7.936, 5.502], [0.01, -5.77, 5.502], [-1.24, -3.605, 5.502], [-2.49, -1.439, 5.502], [0.01, -10.101, 5.502], [-3.741, -7.936, 5.502], [-4.991, -5.77, 5.502], [-6.241, -3.605, 5.502], [0.01, -1.439, 5.502], [2.511, -10.101, 5.502], [-2.49, -10.101, 5.502], [-2.49, -7.214, 5.5], [-3.74, -5.048, 5.5], [-4.991, -2.883, 5.5], [-6.241, -0.718, 5.5], [0.01, -7.214, 5.5], [-1.24, -5.048, 5.5], [-2.49, -2.883, 5.5], [-3.741, -0.718, 5.5], [-1.24, -9.38, 5.5], [-4.991, -7.214, 5.5], [1.26, -5.048, 5.5], [0.01, -2.883, 5.5], [-1.24, -0.718, 5.5], [1.26, -9.38, 5.5], [-3.74, -9.38, 5.5], [-2.5, -7.218, 8.813], [-3.751, -5.053, 8.813], [-5.001, -2.887, 8.813], [-6.251, -0.722, 8.813], [0.0, -7.218, 8.813], [-1.25, -5.053, 8.813], [-2.5, -2.887, 8.813], [-3.751, -0.722, 8.813], [-1.25, -9.384, 8.813], [2.5, -7.218, 8.813], [1.25, -5.053, 8.813], [0.0, -2.887, 8.813], [-1.25, -0.722, 8.813], [1.25, -9.384, 8.813], [-3.751, -9.384, 8.813], [-1.25, -7.94, 8.813], [-2.5, -5.775, 8.813], [-3.751, -3.609, 8.813], [-5.001, -1.444, 8.813], [1.25, -7.94, 8.813], [0.0, -5.775, 8.813], [-1.25, -3.609, 8.813], [-2.5, -1.444, 8.813], [0.0, -10.106, 8.813], [-3.751, -7.94, 8.813], [-5.001, -5.775, 8.813], [1.25, -3.609, 8.813], [0.0, -1.444, 8.813], [2.501, -10.106, 8.813], [-2.5, -10.106, 8.813], [-1.248, -7.928, 12.172], [-2.498, -5.762, 12.173], [-3.748, -3.597, 12.173], [-4.999, -1.432, 12.172], [1.253, -7.928, 12.172], [0.002, -5.763, 12.172], [-1.248, -3.597, 12.173], [-2.498, -1.432, 12.173], [0.002, -10.094, 12.172], [-3.748, -7.928, 12.172], [-4.999, -5.763, 12.172], [1.253, -3.597, 12.172], [0.002, -1.432, 12.172], [2.503, -10.094, 12.172], [-2.498, -10.094, 12.172], [-2.498, -7.206, 12.174], [-3.748, -5.041, 12.174], [-4.999, -2.875, 12.173], [-6.249, -0.71, 12.172], [0.002, -7.206, 12.173], [-1.248, -5.041, 12.175], [-2.498, -2.875, 12.175], [-3.748, -0.71, 12.174], [-1.248, -9.372, 12.173], [2.503, -7.206, 12.173], [1.253, -5.041, 12.172], [0.002, -2.875, 12.173], [-1.248, -0.71, 12.174], [1.253, -9.372, 12.173], [-3.748, -9.372, 12.173], [-2.498, -7.201, 15.528], [-3.75, -5.036, 15.532], [-5.0, -2.869, 15.511], [-6.248, -0.703, 15.503], [0.004, -7.201, 15.518], [-1.246, -5.036, 15.539], [-2.498, -2.871, 15.553], [-3.75, -0.705, 15.532], [-1.248, -9.366, 15.514], [2.503, -7.2, 15.517], [1.253, -5.034, 15.506], [0.005, -2.869, 15.52], [-1.246, -0.705, 15.539], [1.253, -9.367, 15.529], [-3.747, -9.366, 15.518], [-1.248, -7.922, 15.516], [-2.498, -5.756, 15.543], [-3.749, -3.592, 15.533], [-4.999, -1.426, 15.498], [1.253, -7.924, 15.511], [0.003, -5.757, 15.51], [-1.246, -3.592, 15.546], [-2.498, -1.427, 15.555], [0.002, -10.088, 15.52], [-3.748, -7.922, 15.515], [-4.998, -5.757, 15.502], [1.253, -3.591, 15.49], [0.004, -1.426, 15.509], [2.504, -10.089, 15.528], [-2.498, -10.087, 15.498], [-6.371, -8.945, 18.933], [-4.496, -7.144, 18.933], [-4.496, -10.75, 18.931], [-2.62, -8.951, 18.935], [-8.246, -7.146, 18.932], [-4.497, -14.363, 18.924], [-2.62, -12.557, 18.93], [-8.246, -10.752, 18.932], [-2.62, -16.166, 18.93], [-0.744, -14.362, 18.926], [-6.371, -12.555, 18.924], [-6.371, -16.171, 18.926], [-8.246, -8.948, 20.852], [-6.371, -7.143, 20.85], [-6.371, -10.752, 20.849], [-4.496, -8.948, 20.852], [-2.62, -7.144, 20.85], [-6.371, -14.362, 20.844], [-4.496, -12.557, 20.846], [-2.62, -10.754, 20.85], [-4.496, -16.167, 20.847], [-2.62, -14.362, 20.845], [-0.744, -12.558, 20.846], [-0.744, -16.166, 20.847], [-6.371, -8.948, 22.854], [-4.496, -7.144, 22.854], [-4.496, -10.753, 22.854], [-2.62, -8.948, 22.854], [-8.246, -7.144, 22.854], [-4.496, -14.362, 22.854], [-2.62, -12.557, 22.854], [-8.246, -10.753, 22.854], [-2.62, -16.167, 22.854], [-0.745, -14.362, 22.854], [-6.371, -12.557, 22.854], [-6.371, -16.167, 22.854], [-8.246, -8.948, 24.771], [-6.371, -7.144, 24.771], [-6.371, -10.753, 24.771], [-4.496, -8.948, 24.771], [-2.62, -7.144, 24.771], [-6.371, -14.362, 24.771], [-4.496, -12.557, 24.771], [-2.62, -10.753, 24.771], [-4.496, -16.167, 24.771], [-2.62, -14.362, 24.771], [-0.745, -12.557, 24.771], [-0.745, -16.167, 24.771]]}, "notes_on_the_results": {"known_limit": "The work to part is the strained film's, while the metal's surface energy is the unstrained one. The contact angle, the cap on the work of adhesion and any interface energy therefore mix the two, and may be biased where the strain changes the film's area by over 5%, as it does in this cell. The size of that bias wasn't calculated. ", "warnings": ["The ceramic itself would cleave for less than the work of adhesion, at 0.40 J/m²."]}, "run_times": ["search of a film's placings with PET-MAD (168 atoms): 284 s on 16 vCPUs (AMD EPYC).", "r²SCAN+rVV10 relaxation of a slab, 5 runs (48 to 168 atoms): 56 to 1,536 s each on 16 vCPUs (AMD EPYC, Intel Xeon).", "r²SCAN+rVV10 levels of a slab (168 atoms): 250 s on 16 vCPUs (Intel Xeon)."]}